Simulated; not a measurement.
{"formula": "Mn2FeZnC", "space_group": "P4/mmm", "property": "magnetic ground state among collinear orders", "method": {"name": "r²SCAN", "program": "dft", "known_error": "On metals of V to Ni other than oxides and halides in our tests, it told rightly whether a magnet has a net moment or is an antiferromagnet in 82 of 96, made strong magnets' net moments 14% too large on average, and gave moments to 13 of 22 that have no magnetic order. Its competing phases and elements may have used any of our builds. Put on one zero, their energies agreed within 0.13 meV per atom in nine of ten, but about one magnetic run in fifty ended in another state."}, "notes": ["The moments are spins alone, and a site's is that within a sphere whose radius is about 0.4 of its atom's shortest bond.", "r²SCAN puts the magnetic metals Cr, Fe and Co too low in energy beside many of their compounds, so one that has been made can seem unstable, most of all where that element is among its competing phases.", "Plain r²SCAN's moments in the antiferromagnetic metals that we tested were about right where the measured ones are large, but 1 to 2 μB too high where those are about 2 μB or less. Plain r²SCAN also gives moments, small or large, to many metals that have no magnetic order."], "caution": "Some of these results are doubtful; see the notes after them.", "structure": {"cell": {"a": 3.987, "c": 3.759}, "sites": [["Mn", "2e", 0, 0.5, 0.5], ["Fe", "1a", 0, 0, 0], ["Zn", "1c", 0.5, 0.5, 0], ["C", "1b", 0, 0, 0.5]], "relaxed_in": "r²SCAN", "starting_structure": "a calculated one from the Alexandria database"}, "values": {"magnetic_order": "antiferromagnetic", "kind_of_order_is_decided_in_this_method": true, "net_moment_μB_per_formula_unit": 0.0, "site_moments_μB": {"Mn": [2.96, -2.96], "Fe": [2.15, -2.15], "Zn": [0.06, -0.06], "C": [0.17, -0.17, 0.0]}, "list_of_orders": [{"order": "the ground state's order (spins opposed in 1/4 of the Fe–Mn pairs at 2.73 Å and 1/4 of the Mn–Mn pairs at 2.83 Å)", "energy_meV_per_magnetic_atom": -5.5}, {"order": "parallel spins", "energy_meV_per_magnetic_atom": 0}, {"order": "spins opposed in 1/4 of the Fe–Mn pairs at 2.73 Å and half of the Mn–Mn pairs at 2.83 Å", "energy_meV_per_magnetic_atom": 56}, {"order": "Fe opposed to Mn (spins opposed in all of the Fe–Mn pairs at 2.73 Å and none of the Mn–Mn pairs at 2.83 Å)", "energy_meV_per_magnetic_atom": 126}]}, "ground_state": {"method": "r²SCAN", "program": "dft", "energy_above_hull_meV_per_atom": 38}, "notes_on_the_results": {"notes": ["By their coarse meshes of k-points, the list's energies can be several meV off.", "Spins are opposed in 1/4 of the Fe–Mn pairs at 2.74 Å and in 1/4 of the Mn–Mn pairs at 2.82 Å. The spins form (111) layers 2.3 Å apart, two up and two down.", "This is the lowest state found from 15 collinear starts. The list's distances and energies, per Mn or Fe atom, are from rougher runs with fewer k-points, on the structure relaxed from parallel spins. With the two compared states relaxed and with the full k-points, this state lies 17.1 meV per Mn or Fe atom below parallel spins. The list leaves out further states, from +63 up.", "In its magnetic order, a distortion strains the crystal by up to 0.9% and shifts atoms by up to 0.08 Å, which is averaged out in the structure that is given."]}}